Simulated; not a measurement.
{"formula": "Rb2Zr3OF12", "space_group": "R-3m", "property": "band gap", "method": {"name": "HSE06, without phonons or spin–orbit coupling, but for the values that name the coupling", "program": "dft"}, "notes": ["Coordinates of k are in the reciprocal axes of the conventional cell."], "values": {"band_gap_eV": 7.55, "gap_type": "direct", "valence_top_at": "zone-boundary point k = (0, 0, 1.5)", "conduction_bottom_at": "zone-boundary point k = (0, 0, 1.5)", "least_direct_gap_eV": 7.55, "band_gap_with_spin_orbit_eV": 7.54}, "structure": {"cell": {"a": 7.741, "c": 29.829}, "sites": [["Rb", "3a", 0, 0, 0], ["Rb", "3b", 0, 0, 0.5], ["Rb", "6c", 0, 0, 0.1371], ["Zr", "18h", 0.151, 0.849, 0.273], ["O", "6c", 0, 0, 0.2876], ["F", "18f", 0.3513, 0, 0], ["F", "18h", 0.1119, 0.8881, 0.5944], ["F", "18h", 0.1439, 0.8561, 0.2065], ["F", "18h", 0.1636, 0.8364, 0.9257]], "relaxed_in": "r²SCAN", "starting_structure": "a measured one from the Crystallography Open Database"}, "ground_state": {"method": "r²SCAN", "program": "dft", "energy_above_hull_meV_per_atom": 0, "band_gap_eV": 6.23, "magnetic_order": "none"}, "notes_on_the_results": {"notes": ["The gap with spin–orbit coupling is HSE06's, less the 0.01 eV that the coupling takes from the gap in r²SCAN on this structure."], "on_the_method": {"known_error": "In our tests on 19 crystals other than halides to which it gave over 6 eV, HSE06 missed the measured gap, mostly an edge of absorption, by 0.65 eV on average, and was usually too narrow."}}, "run_times": {"this_property": ["HSE06 single point with band energies (36 atoms, 16 k-points, bands at 3 k-points): 43 s on 16 vCPUs (AMD EPYC).", "r²SCAN+SOC single point with band energies (36 atoms, 25 k-points, with a search for the band edges over many further k-points): 29 s on 16 vCPUs (AMD EPYC).", "Together these used 19 vCPU-minutes.", "Of these, the runs added for a study of the band edges with spin–orbit coupling (methods run: r²SCAN+SOC) used 7.7 vCPU-minutes.", "A calculation may also rest on runs that weren't added for it."]}}